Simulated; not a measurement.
{"formula": "Ba3BPS7", "space_group": "Pnma", "property": "vacancy", "of": {"defect": "B vacancy", "charge": 0}, "method": {"name": "r²SCAN+rVV10 supercell, relaxed in a fixed cell", "program": "dft", "known_error": "In 25 pure metals the vacancy's energy was 0.3 eV from the measured one on average and up to 1.1 eV off, and five vacancies other than O's in compounds with a gap were 0.2 to 1.1 eV too low; no alloy or metallic compound was checked, and of magnetic compounds only two oxides, whose O vacancies were 0.3 and 0.9 eV too high."}, "notes": ["It is in a supercell of 96 atoms that repeats every 11.0 Å.", "In the compound the chemical potential of B is at most its element's, and wherever it is lower, the vacancy costs less by as much.", "Only the neutral defect was calculated, though in a crystal with a gap a charged one may cost less.", "The remaining notes are on the crystal's structure and ground state.", "The gap in r²SCAN+rVV10 is typically 20 to 30% too narrow, by our tests."], "structure": {"cell": {"a": 8.809, "b": 6.583, "c": 21.145}, "sites": [["Ba", "4c", 0.0054, 0.25, 0.1016], ["Ba", "4c", 0.4125, 0.25, 0.7753], ["Ba", "4c", 0.4891, 0.25, 0.076], ["B", "4c", 0.2599, 0.25, 0.2259], ["P", "4c", 0.2401, 0.25, 0.9433], ["S", "4c", 0.0939, 0.25, 0.8685], ["S", "4c", 0.2067, 0.25, 0.3094], ["S", "4c", 0.4655, 0.25, 0.9189], ["S", "8d", 0.213, 0.5023, 0.998], ["S", "8d", 0.2215, 0.5152, 0.6814]], "relaxed_in": "r²SCAN+rVV10", "starting_structure": "a measured one from the Crystallography Open Database"}, "values": {"formation_energy_with_its_atom_put_in_its_element_eV": 3.08, "the_same_with_no_atom_moved_eV": 4.7, "element_as": "α-rhombohedral B (space group R-3m)", "change_of_net_moment_muB": 1.0}, "ground_state": {"method": "r²SCAN+rVV10", "program": "dft", "energy_above_hull_meV_per_atom": 0, "magnetic_order": "none"}, "notes_on_the_results": {"notes": ["Relaxing moves the nearest atoms: 3 S by between 0.79 Å inwards and 0.15 Å outwards. The distances that shorten by 0.4 Å or more, to under 3.6 Å, are 1 S–S from 3.09 to 2.07 Å and 1 S–S from 3.18 to 2.75 Å.", "The crystal's gap in r²SCAN+rVV10 is 2.54 eV, and the vacancy leaves 1.0 electrons in it, about 0.4 eV above the valence band, and 1.0 empty states in it, about 1.4 eV above the valence band.", "A learned potential (PET-OMat) gave DFT its first guess. It also pushed the atoms around this vacancy to look for other minima, and the lowest that it reached in that way led DFT to the form that counts. Such a search can miss a still lower one. Four further starting structures for DFT had a new bond between two of the vacancy's anions, or one anion moved into the empty site. Those gave no clearly lower form. Also relaxed: the same site from a starting structure with bonded anions, 0.11 eV higher (its largest move is S's 1.09 Å, its shortest new contact is S–S at 2.07 Å and its highest filled level lies about 0.6 eV above the valence band); the same site from its first guess, 0.30 eV higher (its largest move is S's 0.54 Å and its shortest new contact is S–S at 2.03 Å)."]}, "run_times": {"this_property": ["The learned potential PET-OMat, relaxations of a supercell with a vacancy (95 atoms, 1 defect position): 67 s on 16 vCPUs (AMD EPYC).", "r²SCAN+rVV10 relaxation in a fixed cell, 15 runs (4 k-points): from 45 s (95 atoms, 11 steps) to 4.3 min (95 atoms, 13 steps) on 16 vCPUs, summing to 34 min.", "r²SCAN+rVV10 single point, 19 runs: from 11 s (48 atoms, 8 k-points) to 3.5 min (95 atoms, 8 k-points, spin-polarised) on 16 vCPUs, summing to 27 min.", "Together these used 17 vCPU-hours.", "Its runs, timed or not, include those on the perfect crystal, but not any shared ones behind its element's energy."]}}